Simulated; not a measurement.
{"formula": "Na3AgO2", "space_group": "Ibam", "property": "large polarons", "method": {"name": "r²SCAN, by Fröhlich's model and Feynman's solution of it, from the band masses, the Born charges and the vibrations at Γ", "program": "dft", "known_error": "In our tests on six simple semiconductors and halides, the electrons' coupling lay within 20% of the value that follows from measurements in five (listed by Devreese, arXiv:cond-mat/0004497) and was half of it in CuCl (whose measured phonon we took from memory), and holes, edges of d or f bands and compounds of Pb, Bi or Po weren't tested."}, "notes": ["Masses are in electron masses, at the polar phonons' energy from each band edge, and α is the Fröhlich coupling. The model leaves out short-range forces, which can trap a carrier whatever its α.", "Here k is in the reciprocal vectors of the cell that is given.", "The remaining notes are on the crystal's structure and ground state.", "r²SCAN puts Cu's and Ag's filled d levels too high, so such a compound's gap is typically 0.8 to 1.5 eV too narrow, and can close."], "caution": "The crystal's structure or ground state is in some doubt; see the notes after the results.", "structure": {"cell": {"a": 5.432, "b": 10.843, "c": 5.882}, "sites": [["Na", "4a", 0, 0, 0.25], ["Na", "8g", 0, 0.2604, 0.25], ["Ag", "4d", 0.5, 0, 0], ["O", "8j", 0.2258, 0.1353, 0]], "relaxed_in": "r²SCAN", "starting_structure": "a measured one from the Crystallography Open Database"}, "values": {"electron_frohlich_coupling": 1.69, "electron_polaron_binding_meV": 88, "electron_polaron_mass_m_e": 0.94, "hole_frohlich_coupling": 2.07, "hole_polaron_binding_meV": 109, "hole_polaron_mass_m_e": 1.4, "mean_longitudinal_polar_phonon_meV": 51}, "ground_state": {"method": "r²SCAN", "program": "dft", "energy_above_hull_meV_per_atom": 0, "magnetic_order": "none"}, "notes_on_the_results": {"notes": ["ε∞ is 3.74 and ε₀ is 6.92, and 1/ε∞ − 1/ε₀, as a mean over directions, is 0.123. The longitudinal polar modes that screen most lie between 42 and 68 meV.", "Electrons, at Γ: the conductivity mass is 0.69, and α uses ⟨√m⟩² = 0.69. Summed over the polar modes, α is 1.69, and with a mean phonon of 51 meV the length √(ħ/2mω) is 10.4 Å. The polaron is bound by 87.9 meV, and its mass is 0.94.", "Holes, at the zone-boundary point k = (0, 1, 0): the conductivity mass is 0.84, and α uses ⟨√m⟩² = 1.0. Summed over the polar modes, α is 2.07, and with a mean phonon of 51 meV the length √(ħ/2mω) is 8.6 Å. The polaron is bound by 109 meV, and its mass is 1.4. With the band's anisotropy, the coupling is taken to add to the polaron's mass as α = 2.48 would in a round band. By direction and band, the masses run from about 0.42 to 2.9 or more, so one mass stands for them only roughly.", "The remaining notes are on the crystal's structure and ground state.", "Learned potentials relaxed some other structures of this formula and put them higher, and DFT didn't calculate them, so one may still be lower."]}, "run_times": {"this_property": ["r²SCAN DFPT Γ-point phonons, permittivity and Born charges with their ground state (12 atoms, 96 k-points, further k-points of its own for the field's response): 38 s on 16 vCPUs (AMD EPYC).", "r²SCAN single point with band energies, 2 runs (12 atoms, 72 k-points, bands at 56 k-points): 11 s each on 4 vCPUs (AMD EPYC).", "Together these used 12 vCPU-minutes."]}}